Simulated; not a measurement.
{"formula": "LaMgCu", "space_group": "Pmma", "property": "plasma frequency and Fermi velocity", "method": {"name": "r²SCAN", "program": "The DFT code and BoltzTraP2 26.3.1", "known_error": "In our tests on 28 metals, its plasma frequencies missed the measured ones by 13% in the median and were mostly too high, most of all in the magnets Fe and FeSn, at 1.7 and 2.6 times the measured."}, "notes": ["BoltzTraP2 interpolated the bands from 1530 irreducible k-points. The sums over the Fermi surface are at 300 K, without spin–orbit coupling. The plasma frequency is Drude's, unscreened. All electrons are taken to have one mean free path λ, which isn't calculated. Correlations that make electrons heavier are left out."], "caution": "The crystal's structure or ground state is in some doubt; see the notes after the results.", "values": {"plasma_frequency_eV": 2.97, "rms_fermi_velocity_1e5_m_per_s": 3.0, "resistivity_times_mean_free_path_1e-16_ohm_m2": 17.9, "lowest_plasma_frequency_eV": 2.69, "highest_plasma_frequency_eV": 3.46, "resistivity_times_mean_free_path_along_best_axis_1e-16_ohm_m2": 13.4, "resistivity_times_mean_free_path_along_worst_axis_1e-16_ohm_m2": 22.0}, "structure": {"cell": {"a": 13.585, "b": 4.089, "c": 7.838}, "sites": [["La", "2e", 0.25, 0, 0.1362], ["La", "4i", 0.0391, 0, 0.7639], ["Mg", "2f", 0.25, 0.5, 0.7829], ["Mg", "4j", 0.1325, 0.5, 0.4354], ["Cu", "2e", 0.25, 0, 0.5533], ["Cu", "4j", 0.0916, 0.5, 0.0502]], "relaxed_in": "r²SCAN", "starting_structure": "a calculated one from the Alexandria database"}, "ground_state": {"method": "r²SCAN", "program": "dft", "energy_above_hull_meV_per_atom": 17, "magnetic_order": "none"}, "notes_on_the_results": {"notes": ["The plasma frequency is 3.46 eV along b, 2.71 along c and 2.69 along a, with a root mean square of 2.97. On their own k-mesh, these sums have 0.91 states per eV and atom at the Fermi level.", "The resistivity times λ is 13.4 × 10⁻¹⁶ Ω m² along b, 21.2 along c and 22.0 along a, with a harmonic mean of 17.9.", "The remaining notes are on the crystal's structure and ground state.", "Another structure of this formula, one from the Materials Project in space group P-62m, lies 8 meV per atom below the crystal."]}, "run_times": {"this_property": ["r²SCAN single point with band energies, 10 runs (18 atoms, 112 k-points): from 18 s (bands at 42 k-points) to 2.1 min (bands at 765 k-points) on 16 vCPUs (Intel Xeon), summing to 11 min.", "BoltzTraP2, band interpolation and Boltzmann transport, 5 runs (18 atoms, 12 bands): from 3 s (42 irreducible k-points) to 12 s (1,530 irreducible k-points) on 4 vCPUs (Intel Xeon), summing to 25 s.", "Together these used 3.0 vCPU-hours."]}}